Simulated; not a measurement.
{"material": "amorphous Hf₅₃Al₁₉Nb₁₇Zr₁₁ oxide", "nominal_atomic_percent": {"Al": 6.35, "Hf": 17.73, "Nb": 5.69, "O": 66.56, "Zr": 3.68}, "how_its_cells_were_made": "The learned potential PET-MAD-S 1.6 cooled 6 melts of about 100 atoms (starting temperature 4100 to 4400 K) at 89 to 97 K/ps, with its pressure corrected to DFT's, to 45% of their starting temperature, and then to 300 K in a few ps. VASP, in r²SCAN+rVV10 without spin, then relaxed each glass's atoms and volume at 0 K. Springs kept the hot anions from pairing. So fast a quench leaves more disorder than a real glass has, and the composition may really crystallise or unmix.", "cells": 6, "density": {"method": "The volume that VASP's r²SCAN+rVV10 gave after the learned potential's quench.", "known_error": "It was 4% from the measured density (root mean square) in 45 oxide glasses and dense films.", "g_per_cm3": 7.2}, "thermal_conductivity": {"method": "Calculated by the harmonic theory of Allen and Feldman, in r²SCAN+rVV10 without spin, by our plane-wave PAW DFT code. That relaxed each cell's atoms again at its volume, to 0.003 eV/Å, and found its force constants by perturbation theory, at 500 eV and Γ. They were interpolated to 4×4×4 wavevectors, with the long-ranged forces of the Born charges. A mode's diffusivity sums its couplings to the others by the heat flux, and we gave that sum's delta function a Gaussian's standard deviation of 1.2 meV, which is four spacings of the lower half of the modes. The modes have Bose–Einstein statistics, and the structure is frozen at every temperature. Anharmonicity, the long free paths of sound waves, any electrons' heat and a film's interfaces are left out.", "known_error": "It usually reads low, and it failed its check on films. For about 55 bulk oxide glasses at room temperature, it gave a median 0.8 of the measured value, and 0.65 to 1.1 for eight in ten. About a quarter of those were measured as diffusivities, which we multiplied by our own heat capacities. For 19 oxide and nitride films the median was 0.8 too, but that range was 0.5 to 1.6, and it predicted the changes between one laboratory's films no better than assuming none. In–Zn and In–Ga–Zn oxides read 0.45 to 0.75, and no oxide of Hf or Zr could be checked. Other temperatures are nearly unchecked, and the cold values can be much lower still, as Si₃N₄'s was at 100 K.", "numerical_tests": "In tests on three to fourteen oxide cells each, other k-points, a higher cutoff or HSE06 moved the value at 300 K by under 2%. Twice the atoms moved Al₂O₃'s by 2%, and SiO₂'s by −1 ± 8%. VASP's force constants, with our own sum, agreed within 3% in two cells.", "cautions": ["Some of these results are doubtful; see the notes after them."], "at_300_k_w_per_m_k": 0.857, "its_standard_error_over_the_cells": 0.02, "by_cell_at_300_k_w_per_m_k": {"1": 0.908, "2": 0.779, "3": 0.879, "4": 0.825, "5": 0.881, "6": 0.868}, "thermal_diffusivity_at_300_k_mm2_per_s": 0.343, "by_temperature_w_per_m_k": {"100 K": 0.395, "150 K": 0.562, "200 K": 0.691, "250 K": 0.786, "300 K": 0.857, "400 K": 0.946, "500 K": 0.997, "600 K": 1.03}, "notes_on_the_results": {"cautions": ["In cell 4, some interpolated modes away from Γ are imaginary, and are left out.", "In cell 4, halving or doubling the Gaussian changes the value at 100 K by 10%."]}}, "minimum_thermal_conductivity": {"method": "Cahill and Pohl's formula, for comparison, with the speeds of sound from Voigt's averages of VASP's r²SCAN+rVV10 elastic constants. For those a learned potential proposed how the ions follow a strain.", "known_error": "For about 75 oxides and nitrides, the value at 300 K was a median 1.0 times the measured one, and 0.7 to 1.6 for eight in ten. Such cells' Young's moduli average about a fifth under the measured ones, so the speeds are probably a tenth low.", "longitudinal_and_transverse_speeds_km_per_s": [5.14, 2.66], "at_300_k_w_per_m_k": 0.98, "at_high_temperature_w_per_m_k": 1.1}, "thermodynamics": {"method": "Our harmonic sums over the same r²SCAN+rVV10 modes of our DFT code, at constant volume.", "known_error": "They weren't checked against measurements. They leave out anharmonicity, expansion, the glass transition and the configurational entropy.", "heat_capacity_j_per_g_k": {"100 K": 0.136, "150 K": 0.21, "200 K": 0.269, "250 K": 0.314, "300 K": 0.347, "400 K": 0.391, "500 K": 0.416, "600 K": 0.432}, "vibrational_entropy_at_300_k_j_per_k_and_mole_of_atoms": 18.6, "zero_point_energy_mev_per_atom": 72.5}, "vibrations": {"method": "Our sums over the same harmonic r²SCAN+rVV10 modes and Allen–Feldman diffusivities of our DFT code, with the cells pooled. A participation ratio is 1 where all atoms share a mode's energy equally.", "known_error": "They weren't checked against measurements. In four cells of various glasses, VASP's wavenumbers agreed within about 5 cm⁻¹ (root mean square). So small a cell describes the lowest band poorly, and overstates a localised mode's participation ratio.", "columns": ["per cent of the modes", "their mean diffusivity in mm²/s", "per cent of the conductivity at 300 K", "their mean participation ratio at Γ", "per cent of the infrared intensity at Γ, by the Born charges of every cell"], "by_wavenumber_per_cm": {"0 to 50": [1.4, 0.941, 5.1, 0.15, 0.1], "50 to 100": [6.6, 0.503, 13.1, 0.21, 0.7], "100 to 150": [8.9, 0.396, 13.6, 0.25, 1.5], "150 to 200": [8.2, 0.337, 10.4, 0.34, 2.6], "200 to 250": [7.9, 0.299, 8.6, 0.38, 5.5], "250 to 300": [7.6, 0.311, 8.2, 0.41, 9.2], "300 to 350": [7.2, 0.314, 7.4, 0.39, 9.7], "350 to 400": [7.3, 0.309, 6.9, 0.39, 9.9], "400 to 450": [7.0, 0.3, 6.0, 0.36, 12.0], "450 to 500": [6.5, 0.294, 5.0, 0.34, 8.9], "500 to 550": [6.2, 0.27, 4.1, 0.31, 8.8], "550 to 600": [5.2, 0.279, 3.2, 0.28, 8.2], "600 to 650": [4.7, 0.304, 2.8, 0.28, 6.2], "650 to 700": [3.6, 0.309, 2.0, 0.27, 5.2], "700 to 750": [3.5, 0.304, 1.7, 0.26, 3.3], "750 to 800": [3.1, 0.264, 1.1, 0.21, 2.7], "800 to 850": [2.3, 0.21, 0.6, 0.13, 2.3], "850 to 900": [1.9, 0.167, 0.4, 0.09, 2.2], "900 to 950": [0.7, 0.078, 0.1, 0.05, 1.0], "950 to 1000": [0.1, 0.063, 0.0, 0.02, 0.1]}}, "dielectric_response": {"method": "Perturbation theory in r²SCAN+rVV10 by our DFT code, on a shifted 2×2×2 mesh, with the ions' part from the harmonic modes at Γ. One soft mode can dominate that part in a cell, so these are medians over every cell.", "known_error": "These weren't themselves checked against measurements. In 356 oxide cells both constants were a median 2% above those of a method in VASP, whose static constant erred by about 25% against measured oxides. That one was 1.6 to 1.8 times too high for five of nine films with much La or Zr, and only 0.4 to 0.6 of the four highest measured constants, those of Nb₂O₅, SrTa₂O₆, LaLuO₃ and a bismuth borate.", "electronic_dielectric_constant": 4.31, "static_dielectric_constant": 18.2, "mean_born_charges_e": {"Al": 3.09, "Hf": 5.03, "Nb": 5.59, "O": -2.39, "Zr": 5.12}}, "run_times": ["r²SCAN+rVV10 relaxation, perturbation theory with a field and Allen–Feldman sums in our DFT code, 6 runs (99 to 102 atoms): 581 to 670 s each on 16 vCPUs (AMD EPYC)."]}